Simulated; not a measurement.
{"formula": "C12H10O4PbS2", "space_group": "C2/c", "property": "orbital make-up of the electronic states", "method": {"name": "r²SCAN+rVV10, with Löwdin's projections of the states", "program": "our DFT code", "known_error": "In our tests on 61 crystals, our DFT code and VASP agreed within 0.05 eV on a centre and 1 point on a share nine times in ten, but another choice of orbitals often changes a share by 10 to 60% of itself, and typically moves a centre by 0.1 eV, or by 0.3 for an early metal's d and 0.7 for a metal's p."}, "notes": ["Our DFT code projects the states on free atoms' orbitals, made orthogonal by Löwdin's method, and our own script averages over energy, so counts and shares are approximate.", "A shell's centre is the mean energy of the middle 80% of its filled states, over all its element's atoms, and its marks are the means around their 10% and 90% points. Its count includes its share of the bonds, so a formally empty shell has one too.", "What a shell has below the lowest energy that is counted, as in the 2s bands of N, O and F, is left out, so its count can be short.", "Energies are from the valence-band top, and states are counted down to −12 eV, or −17 for Pb 6s. A shell may have gaps between its marks, so its centre is a mean and needn't be a level. Weight in a distant band can pull a mark far out, and the centre too.", "The shares of the highest filled and the lowest empty state are means over any states that are degenerate with them. Those within 0.3 eV can differ, since a flatter band nearby can outweigh that state.", "The rest of the states lies in shells that aren't named, such as most elements' outer s, or in no orbital, as between the atoms.", "These states are calculated without spin–orbit coupling, which would split Pb 6p."], "caution": "The crystal's structure or ground state is in some doubt; see the notes after the results.", "values": {"filled_shells": {"Pb 6s": {"electrons_per_atom": 1.9, "centre_eV": -6.25, "lower_mark_eV": -9.1, "upper_mark_eV": -1.1}, "Pb 6p": {"electrons_per_atom": 1.2, "centre_eV": -3.08, "lower_mark_eV": -7.3, "upper_mark_eV": -0.9}, "H 1s": {"electrons_per_atom": 0.6, "centre_eV": -6.09, "lower_mark_eV": -9.2, "upper_mark_eV": -4.2}, "C 2p": {"electrons_per_atom": 2.5, "centre_eV": -5.71, "lower_mark_eV": -9.3, "upper_mark_eV": -1.8}, "O 2p": {"electrons_per_atom": 4.1, "centre_eV": -4.89, "lower_mark_eV": -8.4, "upper_mark_eV": -1.1}, "S 3p": {"electrons_per_atom": 4.3, "centre_eV": -2.27, "lower_mark_eV": -5.8, "upper_mark_eV": -0.3}}, "shares_within_0.3_eV_of_the_valence_band_top_percent": {"S 3p": 37, "C 2p": 26, "O 2p": 24, "Pb 6s": 6, "Pb 6p": 2, "H 1s": 2, "the rest": 2}, "shares_within_0.3_eV_of_the_conduction_band_bottom_percent": {"C 2p": 65, "O 2p": 14, "S 3p": 12, "H 1s": 3, "Pb 6p": 2, "the rest": 4}, "shares_of_the_highest_filled_state_percent": {"S 3p": 37, "O 2p": 26, "C 2p": 24, "Pb 6s": 8, "H 1s": 2, "Pb 6p": 1, "the rest": 2}, "shares_of_the_lowest_empty_state_percent": {"C 2p": 64, "O 2p": 14, "S 3p": 11, "Pb 6p": 3, "H 1s": 3, "the rest": 5}}, "structure": {"cell": {"a": 19.578, "b": 3.969, "c": 16.488, "beta": 90.18}, "sites": [["Pb", "4e", 0, 0.1614, 0.25], ["H", "8f", 0.0476, 0.4708, 0.0457], ["H", "8f", 0.0553, 0.0386, 0.0267], ["H", "8f", 0.12, 0.2564, 0.0827], ["H", "8f", 0.2383, 0.4446, 0.2783], ["H", "8f", 0.2305, 0.1907, 0.5784], ["C", "8f", 0.0845, 0.2712, 0.0317], ["C", "8f", 0.0974, 0.2537, 0.8784], ["C", "8f", 0.1216, 0.339, 0.9557], ["C", "8f", 0.1415, 0.3257, 0.8106], ["C", "8f", 0.2039, 0.4904, 0.8269], ["C", "8f", 0.2226, 0.4325, 0.4038], ["O", "8f", 0.0379, 0.1162, 0.8705], ["O", "8f", 0.1825, 0.5081, 0.4668], ["S", "8f", 0.1185, 0.2206, 0.7142]], "relaxed_in": "r²SCAN+rVV10", "starting_structure": "a measured one from the Crystallography Open Database"}, "ground_state": {"method": "r²SCAN+rVV10", "program": "our DFT code", "energy_above_hull_meV_per_atom": 269, "magnetic_order": "none"}, "notes_on_the_results": {"notes": ["The remaining notes are on the crystal's structure and ground state.", "In our tests on crystals of molecules, so narrow a gap in r²SCAN+rVV10 was typically 25 to 40% narrower than HSE06's, which may itself be too narrow."]}, "run_times": {"this_property": ["Our DFT code, r²SCAN+rVV10 single point with density of states (58 atoms, 147 k-points, 784-point k-mesh for the density of states): 5.9 min on 16 vCPUs (Intel Xeon)."]}}